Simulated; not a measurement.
{"formula": "VRhIr2", "space_group": "Cmcm", "property": "relaxed structure and formation energy", "method": {"name": "r²SCAN", "program": "dft", "known_error": "On alloys and other crystals with few anions or none in our tests, it missed measured formation enthalpies by 0.05 eV per atom and volumes by 1.5% on average. Its competing phases and elements may have used any of our builds. Put on one zero, their energies agreed within 0.13 meV per atom in nine of ten, but about one magnetic run in fifty ended in another state."}, "notes": ["A learned potential took the relaxation's first steps, and DFT finished it. No distortion of lower symmetry was looked for, except any that an order of spins or orbitals brings, so the crystal may be unstable against one.", "The values with spin–orbit coupling rest on a further run, with no atom moved. All the others leave it out.", "The hull is built from a list of measured and predicted phases of these elements, in the same method. Most of those were relaxed by a learned potential and then loosely by DFT, which in a few left the potential's cell as it was.", "In our tests the cohesive energies of 22 transition metals missed by 0.4 eV per atom on average, and a compound carries its elements' errors in proportion.", "The states at the Fermi level are averaged over about 0.1 eV.", "The formation energy is relative to bcc V, fcc Rh and fcc Ir.", "Our list of phases has no other structure of this formula, so none was compared."], "structure": {"cell": {"a": 5.424, "b": 9.337, "c": 4.313}, "sites": [["V", "4c", 0, 0.1652, 0.25], ["Rh", "4c", 0, 0.6674, 0.25], ["Ir", "8g", 0.2495, 0.9161, 0.25]], "relaxed_in": "r²SCAN", "before_relaxation": {"source": "a calculated one from the Open Quantum Materials Database", "space_group": "Cmcm", "cell": {"a": 5.454, "b": 9.395, "c": 4.336}, "sites": [["V", "4c", 0, 0.1663, 0.25], ["Rh", "4c", 0, 0.6676, 0.25], ["Ir", "8g", 0.2488, 0.9162, 0.25]]}}, "values": {"formation_energy_eV_per_atom": -0.517, "energy_above_hull_meV_per_atom": 0, "cohesive_energy_eV_per_atom": 6.61, "band_gap_eV": 0.0, "states_at_fermi_level_per_eV_per_atom": 0.4, "unenhanced_sommerfeld_coefficient_mJ_per_K2_per_mol_of_atoms": 0.95, "density_g_per_cm3": 16.37, "volume_Å3_per_atom": 13.65, "magnetic_order": "none", "formation_energy_with_spin_orbit_eV_per_atom": -0.518, "band_gap_with_spin_orbit_eV": 0.0, "states_at_fermi_level_with_spin_orbit_per_eV_per_atom": 0.42, "dimensions_of_bonding": 3, "is_polar": false, "nearest_neighbours_Å": {"V–Ir": 2.66, "V–Rh": 2.66}, "neighbours": {"V": "8 Ir (4 at 2.66, 2 at 2.69 and 2 at 2.71 Å) and 4 Rh (2 at 2.66 and 2 at 2.71 Å) [anticuboctahedron]", "Rh": "4 V (2 at 2.66 and 2 at 2.71 Å) and 8 Ir (4 at 2.67, 2 at 2.69 and 2 at 2.71 Å) [anticuboctahedron]", "Ir": "4 V (2 at 2.66, 1 at 2.69 and 1 at 2.71 Å), 4 Rh (2 at 2.67, 1 at 2.69 and 1 at 2.71 Å) and 4 Ir (2 at 2.67, 1 at 2.71 and 1 at 2.72 Å) [anticuboctahedron]"}, "shortest_distances_of_other_pairs_Å": {"V–V": 3.76, "Rh–Rh": 3.79}, "lowest_mixture_of_other_formulas": [{"formula": "VIr3", "space_group": "P6_3/mmc", "share_of_atoms": 0.667, "formation_energy_eV_per_atom": -0.554, "structure_is_from": "the Materials Project"}, {"formula": "VRh3", "space_group": "P6_3/mmc", "share_of_atoms": 0.333, "formation_energy_eV_per_atom": -0.424, "structure_is_from": "the Materials Project"}], "energy_above_that_mixture_meV_per_atom": -6}, "notes_on_the_results": {"notes": ["The VIr₃ in the mixture lies 19 meV per atom below a measured form, which is in space group Pm-3m (COD 1538096).", "The VRh₃ in the mixture lies 9 meV per atom below a measured form, which is in space group Pm-3m (COD 1523066).", "No lower state came from starting with parallel or opposed spins."]}, "run_times": {"relaxation_and_ground_state": ["The learned potential PET-OMat, first guess at the structure, which DFT may not use (8 atoms): 9 s on 4 vCPUs (AMD EPYC).", "r²SCAN single point, 8 runs (8 atoms): from 14 s (432 k-points, light settings) to 42 s (420 k-points, spin-polarised, light settings) on 4 vCPUs (Intel Xeon), summing to 3.7 min.", "r²SCAN single point, 4 runs (16 atoms, spin-polarised, light settings): from 9 s to 25 s (both of those: 210 k-points) on 16 vCPUs (AMD EPYC), summing to 67 s.", "r²SCAN relaxation, 2 runs (8 atoms): 8 s (864 k-points, 4 steps) and 18 s (360 k-points, 5 steps) on 16 vCPUs.", "r²SCAN single point with band energies (8 atoms, 420 k-points, bands at 317 k-points): 8 s on 16 vCPUs (AMD EPYC).", "r²SCAN single point with density of states (8 atoms, 189 k-points, 1,512-point k-mesh for the density of states): 25 s on 4 vCPUs (Intel Xeon).", "r²SCAN+SOC single point with density of states (8 atoms, 189 k-points, 1,512-point k-mesh for the density of states): 47 s on 16 vCPUs (Intel Xeon).", "Together these used 56 vCPU-minutes."]}}